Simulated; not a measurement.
{"formula": "Ca2PaPuAs4", "space_group": "P2/m", "property": "magnetic ground state among collinear orders", "method": {"name": "r²SCAN+rVV10", "program": "dft", "known_error": "On compounds of Ce, Yb and the actinides in our tests, it told rightly whether a magnet has a net moment or is an antiferromagnet in 29 of 41, and gave moments to 30 of 43 that have no magnetic order."}, "notes": ["The moments are spins alone, and a site's is that within a sphere whose radius is about 0.4 of its atom's shortest bond.", "A label such as As2 counts that element's sites, in the structure's order.", "The values with spin–orbit coupling rest on a further run, with no atom moved and the spins started along c. All the others leave it out. A small change in an actinide's spin doesn't show that the coupling matters little.", "The polarisation is averaged over about 0.1 eV.", "Few compounds of Pa have been made, so a missing competing phase is likelier than usual.", "A partly filled 5f shell has several states in r²SCAN, and a calculation can end in one that is up to 0.1 eV per atom above the lowest, with another gap and another ranking of the magnetic orders. In our tests, r²SCAN's volumes for metals with moments on plutonium ran from 6% too small to 10% too large.", "The moments on plutonium are the spins alone, without the orbital moment, which opposes the spin and is usually as large or larger. The real moments on plutonium, and their order, may be quite different, and in many such metals they vanish. With five 5f electrons plutonium's real moment is about 1 μB at most, and with six it is zero, so a larger spin here doesn't mean a larger real moment.", "r²SCAN+rVV10 can give a metal moments that are too large, or that the real one lacks, and can choose the wrong order."], "caution": "Some of these results are doubtful; see the notes after them.", "values": {"magnetic_order": "ferromagnetic", "kind_of_order_is_decided_in_this_method": false, "net_moment_μB_per_formula_unit": 5.0, "magnetisation_T": 0.28, "site_moments_μB": {"Pa": 0.07, "Pu": 4.78, "As2": -0.06}, "spin_polarisation_at_fermi_level_percent": 99, "whole_band_gap_of_the_insulating_spin_eV": 0.8, "with_spin_orbit": {"sizes_of_spin_moments_μB": {"Pu": 4.54}, "net_spin_moment_μB_per_formula_unit": 4.81}, "without_it_on_the_same_k_points": {"sizes_of_spin_moments_μB": {"Pu": 4.78}, "net_spin_moment_μB_per_formula_unit": 5.0}, "list_of_orders": [{"order": "parallel spins", "energy_meV_per_magnetic_atom": 0}, {"order": "spins opposed in none of the Pu–Pu pairs at 4.20 Å, all at 7.21 Å and all at 7.25 Å", "energy_meV_per_magnetic_atom": 1.1}, {"order": "spins opposed in none of the Pu–Pu pairs at 4.20 Å, none at 7.21 Å and all at 7.25 Å", "energy_meV_per_magnetic_atom": 3.3}, {"order": "spins opposed in half of the Pu–Pu pairs at 4.20 Å, all at 7.21 Å and none at 7.25 Å", "energy_meV_per_magnetic_atom": 6.4}, {"order": "spins opposed in all of the Pu–Pu pairs at 4.20 Å, none at 7.21 Å and all at 7.25 Å", "energy_meV_per_magnetic_atom": 9.7}]}, "structure": {"cell": {"a": 7.207, "b": 4.197, "c": 7.254, "beta": 109.45}, "sites": [["Ca", "1a", 0, 0, 0], ["Ca", "1f", 0, 0.5, 0.5], ["Pa", "1e", 0.5, 0.5, 0], ["Pu", "1g", 0.5, 0, 0.5], ["As", "2m", 0.267, 0, 0.7637], ["As", "2n", 0.2654, 0.5, 0.2442]], "relaxed_in": "r²SCAN+rVV10", "starting_structure": "a calculated one from the Alexandria database"}, "ground_state": {"method": "r²SCAN+rVV10", "program": "dft", "energy_above_hull_meV_per_atom": 7}, "notes_on_the_results": {"notes": ["By their coarse meshes of k-points, the list's energies can be several meV off.", "The magnetic order is undecided, since the lowest states are too close to rank with confidence. One of them has opposed spins and no net moment, and the values are for another.", "This is the lowest state found from nine collinear starts. The list's distances and energies, per Pu, are from rougher runs with fewer k-points, on the structure relaxed from parallel spins. With the full k-points, and relaxed only where that promised a gain, the best other state lies 1.1 meV per Pu higher. The list leaves out further states, from +7.0 up.", "It is a half-metal, with its gap in the minority spin. DFT can miss strong correlation in the 5f bands of protactinium and plutonium, so the real states at the Fermi level may be quite different.", "The ground state's bands, in r²SCAN+rVV10, touch or overlap only slightly, and that functional can close a real gap.", "Spin–orbit coupling takes the ground state's density of states at the Fermi level from 0.02 to 0.10 per eV per atom."]}}